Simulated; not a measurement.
{"formula": "AgCuGaF6", "space_group": "C2/c", "property": "refractive index and optical absorption", "method": {"name": "r²SCAN by independent particles, moved to HSE06's gap, without excitons, local fields, phonons or spin–orbit coupling", "program": "dft", "known_error": "We have no test on magnets, and in our tests on 54 other crystals with direct gaps over 1.2 eV, it missed the refractive index measured below the gap by 3% on average."}, "notes": ["The onsets share the error of HSE06's gap. In our tests on 44 magnetic insulators of 3d metals, HSE06 missed the measured gap, mostly an edge of absorption, by 0.7 eV on average, and was usually too wide.", "Coordinates of k are in the reciprocal axes of the conventional cell.", "The remaining notes are on the crystal's structure and ground state.", "r²SCAN can choose the wrong magnetic order, or give one to a crystal that really has none."], "caution": "Some of these results are doubtful; see the notes after them.", "values": {"refractive_index_at_long_wavelengths": 1.54, "electronic_permittivity": 2.37, "refractive_index_at_589_nm": 1.57, "refractive_index_at_589_nm_by_polarisation": {"at 40° from a": 1.5, "along b": 1.6, "at 42° from c": 1.61}, "birefringence_at_long_wavelengths": 0.076, "birefringence_at_589_nm": 0.103, "abbe_number": 19, "onset_of_direct_absorption_at_1_per_μm_eV": 3.41, "onset_above_band_gap_eV": 0.06, "onset_of_direct_absorption_at_10_per_μm_eV": 3.42, "direct_absorption_at_589_nm_per_μm": 0, "efficiency_of_an_ideal_solar_cell_0.5_μm_thick_by_direct_absorption_percent": 1.5}, "structure": {"cell": {"a": 5.409, "b": 8.794, "c": 10.287, "beta": 91.47}, "sites": [["Ag", "4a", 0, 0, 0], ["Cu", "4e", 0, 0.3309, 0.25], ["Ga", "4e", 0, 0.6686, 0.25], ["F", "8f", 0.1244, 0.4998, 0.8519], ["F", "8f", 0.151, 0.193, 0.8623], ["F", "8f", 0.1947, 0.1785, 0.3428]], "relaxed_in": "r²SCAN", "starting_structure": "a calculated one from the Alexandria database"}, "ground_state": {"method": "r²SCAN", "program": "dft", "energy_above_hull_meV_per_atom": 34, "magnetic_order": "antiferromagnetic", "kind_of_order_is_decided_in_this_method": false}, "notes_on_the_results": {"notes": ["Every transition is moved up by 2.40 eV, which makes the least direct gap 3.41 eV, as in HSE06. The band gap in HSE06 is 3.34 eV, and without phonons nothing is absorbed between the two.", "The transition across r²SCAN's least direct gap, at a point near k = (0.2, 0, 0.25), is forbidden or nearly so: its Kane energy 2|p|²/m is under 0.01 eV. No transition at that point up to 3.0 eV higher has a mean Kane energy of 1 eV. But absorption is strong just above that gap, so the transition across the least direct gap doesn't describe the edge.", "Up to 10 eV, the mean ε₂, smoothed, has 5 peaks, of which the lowest in energy and the most prominent are 1.0 at 3.5 eV, 1.4 at 3.8 eV, 1.0 at 7.8 eV and 1.1 at 8.6 eV.", "The shift exceeds the gap that it corrects, so the strength of the absorption near the edge is uncertain. Where that absorption is strong, the index is uncertain too, even at long wavelengths. In a magnet one shift for all transitions is crude, and those within an ion's own shell, which colour many such crystals, are missing.", "The remaining notes are on the crystal's structure and ground state.", "The crystal's relaxation began in space group P-31c with 18 atoms in the primitive cell, and didn't keep that symmetry.", "The magnetic order is undecided, since the lowest states are too close to rank with confidence.", "The gap depends on the order: in r²SCAN and on the same k-points, another state, with a net moment of 1.0 μB per formula unit, has a gap that is 0.08 eV narrower.", "Against the structure on which the magnetic orders were first compared, the lowest one's relaxation strains the crystal by up to 4.0% and shifts atoms by up to 0.14 Å.", "Without a U, the gap in r²SCAN of a compound with moments on an open d shell can be several times too narrow."]}, "run_times": {"this_property": ["HSE06 single point with band energies (18 atoms, 30 k-points, bands at 6 k-points, spin-polarised): 2.0 min on 16 vCPUs (AMD EPYC).", "r²SCAN single point with independent-particle optics, 2 runs (18 atoms, 180 k-points, spin-polarised): 69 s (1 k-point for the optics, 24 empty bands) and 14 min (54 empty bands) on 16 vCPUs (AMD EPYC).", "Together these used 4.5 vCPU-hours."]}}